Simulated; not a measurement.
{"formula": "BaIn2O4", "space_group": "P2_1/m", "property": "quasiparticle band gap", "method": {"name": "G₀W₀ from r²SCAN, without phonons or spin–orbit coupling, but for the values that name the coupling", "program": "dft", "known_error": "In our tests on 25 oxides such as SnO₂, CaO and LaAlO₃, G₀W₀ from r²SCAN missed 12 measured band gaps by 0.4 eV on average, either way, and lay 0.3 above 13 edges of absorption."}, "notes": ["For the gap with spin–orbit coupling, each band edge is moved as the coupling moves it in r²SCAN.", "Excitons absorb light below this gap: by some tens of meV in a covalent semiconductor, by up to several tenths of an eV in an oxide, and by 1 to 4 eV where molecular ions or separate groups, such as NO₂⁻ or VO₄³⁻, hold them.", "The DFT code gives the quasiparticle levels, and our own scripts extrapolate them in plane waves and k-points and interpolate them onto a denser mesh of k-points.", "Coordinates of k are in the reciprocal axes of the conventional cell."], "values": {"band_gap_eV": 4.09, "gap_type": "indirect", "valence_top_at": "zone-boundary point k = (0, 0.5, 0)", "conduction_bottom_at": "Γ", "least_direct_gap_eV": 4.2, "least_direct_gap_at": "Γ", "numerical_error_eV": 0.08, "quasiparticle_weight_at_valence_top": 0.76, "quasiparticle_weight_at_conduction_bottom": 0.83, "gap_between_the_same_states_in_r²SCAN_eV": 2.8, "gap_between_the_same_states_with_bare_exchange_eV": 11.2, "band_gap_with_spin_orbit_eV": 4.09, "least_direct_gap_with_spin_orbit_eV": 4.2}, "measured": ["Measured on BaIn2O4 (monoclinic, P21/c): band gap 2.8 eV (powder, diffuse reflectance)."], "structure": {"cell": {"a": 6.379, "b": 4.352, "c": 8.09, "beta": 101.19}, "sites": [["Ba", "2e", 0.2315, 0.25, 0.4267], ["In", "2e", 0.3457, 0.25, 0.8684], ["In", "2e", 0.8442, 0.25, 0.8883], ["O", "2e", 0.0396, 0.25, 0.6946], ["O", "2e", 0.1454, 0.25, 0.0702], ["O", "2e", 0.5593, 0.25, 0.6895], ["O", "2e", 0.6376, 0.25, 0.0693]], "relaxed_in": "r²SCAN", "starting_structure": "a calculated one from the Open Quantum Materials Database"}, "ground_state": {"method": "r²SCAN", "program": "dft", "energy_above_hull_meV_per_atom": 0, "band_gap_eV": 2.8, "magnetic_order": "none"}, "notes_on_the_results": {"notes": ["On 36 k-points, with the screening and the empty bands cut off at 100 eV, G₀W₀'s gap is an unconverged 3.69 eV. Extrapolating the mesh, from 16 and 36 points, changes that by −0.02 eV. Extrapolating the basis, by runs with harder PAW files and cutoffs of up to 260 eV on a coarser mesh, and by a remainder that is fitted to higher cutoffs in small cells, changes it by +0.42 eV. The numerical error is about ±0.08 eV, mostly from the basis.", "Spin–orbit coupling changes r²SCAN's gap by under 0.02 eV."]}, "run_times": {"this_property": ["G₀W₀@r²SCAN quasiparticle energies with their ground state, 4 runs (14 atoms): from 9 s (2 k-points, 560 bands, 100 eV screening cutoff) to 40 s (2 k-points, 1,136 bands, 165 eV screening cutoff) on 4 vCPUs (AMD EPYC), summing to 1.8 min.", "G₀W₀@r²SCAN quasiparticle energies with their ground state, 2 runs (14 atoms): 30 s (36 k-points, 560 bands, 100 eV screening cutoff) and 33 s (2 k-points, 2,173 bands, 260 eV screening cutoff) on 16 vCPUs (AMD EPYC).", "r²SCAN single point with band energies, 2 runs (14 atoms, 48 k-points): 11 s (bands at 2 k-points) and 12 s (bands at 14 k-points) on 4 vCPUs (AMD EPYC).", "r²SCAN+SOC single point with band energies (14 atoms, 48 k-points, with a search for the band edges over many further k-points): 13 s on 16 vCPUs (AMD EPYC).", "Together these used 29 vCPU-minutes."]}}